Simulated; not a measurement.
{"step": "CoCl2* + Al* → AlCl* + CoCl*", "covered_by": "Al*, 13 in the cell, or 14.3 a nm²", "face": "CoAl(110)", "about": "Part of a network of reactions for the thermal atomic layer deposition of CoAl on itself. The slab was cut from the crystal at rev-vdW-DF2's lattice (a = 2.839 Å), and is 6.2 Å thick, with its lowest 50% of atoms held and Al and Co outermost. It's the face that NiAl and RhAl have lowest in rev-vdW-DF2, and its surface energy is 5% above that of CoAl's own lowest, (210), at the middle of the film's range of chemical potentials. In rev-vdW-DF2's tests of this slab with Cl, CO and an adatom, a finer k-mesh than the energies' moved an energy of adsorption by up to 0.02 eV (0.8%), a wider cell (where the site was the same) by 0.006 eV (0.3%), and more held layers by 0.04 eV (1.9%), where the percentages are of those energies' mean size. The clean slab has no moment in rev-vdW-DF2, but r²SCAN+rVV10 has a magnetic state that is 41 meV an atom lower, which isn't used.", "method": "Plane-wave PAW DFT in our DFT code. rev-vdW-DF2 made the structures and vibrations, from starts that learned potentials proposed, and r²SCAN+rVV10, optB88-vdW and RPBE are single points on those structures. optB88-vdW is close kin to rev-vdW-DF2, so their agreement shows little. RPBE has no dispersion, so it binds large fragments too weakly, to the slab and to each other. A star marks what is adsorbed. Energies are electronic, with no zero-point energy unless they say so. PET-MAD ran with D3 dispersion. The slab is Al32Co32, with its lowest 32 atoms held, in a cell of 0.91 nm² by 25 Å, with a dipole correction. Its k-mesh is 2×2 shifted for structures and 3×3 shifted for energies, which are extrapolated from a Gaussian smearing of 0.2 eV. Each energy had a search for lower electronic states. rev-vdW-DF2's also tested for a magnet, and the other methods have spin only where it found one. In a bond or a structure the slab's atoms are marked (s) and the layer's (l), and z is from the slab's highest atom under the layer alone. Atoms count as bonded within 1.22 times the sum of their covalent radii plus 0.1 Å, and hollows of different stacking aren't told apart. Wavenumbers are with the slab held still, so by the reduced mass the stretch of a bond to one of its atoms is too low, by up to about half where that atom is much the lighter. The layer is held still too, so the stretch of a heavy atom's bond to one of its light atoms can be several times too low. The layer serves as the surface. Its atoms stay near their places in the lowest arrangement found in which all touch the slab, and none of the slab's moves by over about 1.8 Å. Each energy is taken against that layer alone. Whatever the equation names is added to the whole layer. Whether such a layer would form, or last at a process's temperature, isn't tested here. Each reactant and product is at its lowest found, in a cell of its own with the whole layer.", "the_layer_alone_in_rev-vdW-DF2": {"copies_by_their_bonds": {"Al to 2 Al and 2 Co": 8, "Al to 2 Al": 3, "no bond to the slab": 2}, "contacts_of_bonding_length_between_copies": {"Al–Al": 30}}, "search": "The learned potential PET-MAD began 18 scans and 40 guesses with the bonds half made, and refined the lowest. DFT tried 3 of its lowest paths, and a lower one may exist. Moves between sites are taken to be faster than the step.", "known_errors": ["Against 15 barriers of small molecules on Ru, Rh, Ir and NiAl, derived from measurements (three are those of functionals that match molecular beams, one of them RPBE), the mean absolute error was 0.41 eV (46% of the mean size) in rev-vdW-DF2, 0.50 (55%) in r²SCAN+rVV10, 0.35 (39%) in optB88-vdW and 0.16 (18%) in RPBE. On average rev-vdW-DF2 put the 7 from the gas 0.56 eV (77%) too low, the 5 splittings on the surface 0.29 eV (31%) too low and the 3 recombinations 0.28 eV (22%) too high. In rev-vdW-DF2, 29 differences between them of over 0.2 eV (0.87 on average) were 58% off, and 86% had the right sign. So rev-vdW-DF2 missed our pass mark (0.2 eV and 25%, with differences under 50% off and 85% right in sign). RPBE met it. Trends between faces are barely tested. No measured case had a halogen, a precursor or a large ligand, or was on Mo or a silicide.", "In all 26 whole reactions that were checked against tabulated enthalpies (of metal halides, carbonyls and RuO₄), all four methods put the way from the gaseous precursor to the film too far uphill, by a mean 1.6 to 1.9 eV a molecule (47% to 57% of the mean size). Their spread doesn't show this error, and how it's shared among the steps is unknown.", "That check is of clean faces. Among spectators only two values were checked, water's binding among O on Ru and CO's barrier to burning among O on Rh (with 0.44 of a layer, against the measured 0.5), and the mean absolute error was 0.18 eV (20% of the mean size) in rev-vdW-DF2, 0.33 (37%) in r²SCAN+rVV10, 0.18 (21%) in optB88-vdW and 0.27 (30%) in RPBE. These are too few for a pass.", "A lower arrangement may exist. A fragment that is no step's reactant has seldom had such a start.", "Of 161 random states and tops on covered faces, a search twice as long from another seed found one lower by over 0.1 eV for 29 (18%), by 1.12 eV at most, and only a higher one for 25. It found one for 1 of the 2 that had none.", "In 14 random cases with no spin in the narrower cells, VASP's r²SCAN+rVV10 gave the saddles' heights over their two ends within 0.008 eV of this program's on average (1.0% of their mean size), and 0.04 eV at worst."], "outcome": "The top is a saddle that was converged on DFT's forces, with a negative curvature along its mode. DFT relaxations from its two sides gave the structures before and after it. Those could stop at 0.05 eV/Å, so either may be a shelf and no true minimum. It's the highest point of a path of several stages, not all of which DFT followed.", "top_above_the_reactants_eV": {"covered": {"rev-vdW-DF2": 0.06, "r²SCAN+rVV10": 0.24, "optB88-vdW": -0.02, "RPBE": 0.12, "range": "0.26 eV, 236% of their mean size (0.26 eV without RPBE)"}}, "rates": {"about": "By transition-state theory, at kT/h over the highest in free energy of the top and the two sides, with no tunnelling, diffusion or count of equivalent paths. Where two fragments meet, a constant is per site, and is to be multiplied by both coverages. The adsorbate's atoms vibrate harmonically on a rigid slab, with imaginary modes and those under 50 cm⁻¹ raised to that, which understates the entropy of what is loosely bound. They leave out the layer's own vibrations and the entropy of its arrangements. The products apart have no energy here, so no rise to them is counted.", "°C": [200, 300, 400], "forward": {"rev-vdW-DF2_zero_point_change_to_the_top_eV": -0.01, "rev-vdW-DF2_prefactor_over_the_top_at_300_°C_per_s": "6.7e+12", "log10_rate_constant_per_s": {"rev-vdW-DF2": [12.2, 12.4, 12.4], "r²SCAN+rVV10": [10.4, 10.8, 11.1], "optB88-vdW": [13.0, 13.1, 13.1], "RPBE": [11.6, 11.8, 12.0], "range": [2.6, 2.3, 2.0], "range_without_RPBE": [2.6, 2.3, 2.0]}}}, "in_rev-vdW-DF2": {"apart": {"CoCl2*": "Co to 5 Al; Cl to 1 Al (×2)", "Al*": "Al to 8 Al", "CoCl*": "Co to 5 Al; Cl to 1 Al"}, "along_the_path": {"before": {"eV_against_the_top_on_the_structures_mesh": -0.09, "parting_Co1–Cl3_Å": 2.41, "forming_Cl3–Al4_Å": 2.24, "bonded": "Co to 4 Al; Cl to 1 Al; Al to 6 Al"}, "top": {"eV_against_the_top_on_the_structures_mesh": 0.0, "parting_Co1–Cl3_Å": 3.06, "forming_Cl3–Al4_Å": 2.17, "bonded": "Co to 5 Al; Cl to 1 Al; Al to 5 Al"}, "after": {"eV_against_the_top_on_the_structures_mesh": -0.11, "parting_Co1–Cl3_Å": 3.88, "forming_Cl3–Al4_Å": 2.16, "bonded": "Co to 5 Al; Cl to 1 Al; Al to 5 Al"}}, "at_the_top": {"bonds_to_the_slab_Å": {"Co1–Al(l)": [2.22, 2.49, 2.51, 2.6, 2.69], "Cl2–Al(l)": [2.25], "Al4–Al(l)": [2.71, 2.8, 2.8, 2.81, 2.87]}, "own_bonds_Å": {"Co1–Cl2": 2.37, "Co1–Al4": 2.49, "Cl3–Al4": 2.17}, "bader_charge_e": -2.32, "bader_charges_e": {"Co1": -1.79, "Cl2": -0.73, "Cl3": -0.78, "Al4": 0.99}, "work_function_eV": {"the_layer_alone": 4.09, "with_it": 5.01}, "wavenumbers_cm-1": "54i 48 65 91 113 114 153 193 202 231 279 449", "structure_Å": "Co1 0.00 0.00 3.85; Cl2 1.70 -0.28 5.48; Cl3 -1.11 2.21 5.66; Al4 -1.22 2.13 3.50; Al(l) -2.42 -0.47 3.38; Al(l) 2.40 -0.42 3.35; Al(l) -0.35 -0.42 1.70; Al(l) 0.33 -2.50 3.21; Al(l) 1.12 1.65 2.05; Al(l) 0.44 4.19 2.52; Al(l) -3.47 1.87 2.01; Al(l) -2.23 4.31 2.05"}}, "notes": ["The equation's Al* is a further atom on the whole layer, which is often bound more weakly than the layer's own, and its coverage isn't the layer's. Handing the same piece to the layer's own atoms is another step, the plain splitting."], "doubts": ["Some of these results are doubtful; see the notes after them."], "notes_on_the_results": {"doubts": ["In rev-vdW-DF2 1 of 3 starts of CoCl2* didn't stay as they were. The lowest of those became Co* + 2 Cl*, 1.66 eV below the given state, which may be short-lived.", "On PET-MAD 36 of 112 starts of CoCl2* broke up, so it may split as it lands. Its state is only the lowest that stayed whole.", "CoCl* moves an atom of the slab or the layer by 1.01 Å, so it doesn't simply lie on the face as that was cut.", "In rev-vdW-DF2 1 of 3 starts of CoCl* didn't stay as they were. The lowest of those became Co* + Cl*, 0.81 eV below the given state, which may be short-lived.", "CoCl* on the clean face has a moment, but r²SCAN+rVV10 would make the whole slab a magnet. So that method ran without spin, and its energy includes rev-vdW-DF2's change with spin, of -0.49 eV.", "CoCl* on the clean face had the program's warning on its electronic state: lower energy magnetic state.", "The clean face's top has a moment, but r²SCAN+rVV10 would make the whole slab a magnet. So that method ran without spin, and its energy includes rev-vdW-DF2's change with spin, of -0.02 eV.", "The new bond has already formed in the minimum before this top. DFT didn't follow the way there, so the barrier may be too low.", "On the clean face, past the top the new bond has formed, but the products are still joined. DFT didn't follow the rest of the way, so the barrier may be too low."]}, "run_times": ["a search for a fragment's layers with the learned potential PET-MAD (84 atoms): 1,540 s on 16 vCPUs (AMD EPYC).", "anneals by molecular dynamics, and relaxations with a learned potential, and not DFT (77 atoms): 107 s on one shared H100.", "relaxations with a learned potential, and not DFT (77 atoms): 1 s on one shared H100.", "rev-vdW-DF2 relaxation of a slab in our DFT code, 5 runs (77 atoms): 40 to 63 s each on 16 vCPUs (AMD EPYC).", "rev-vdW-DF2 single point on a slab in our DFT code, with a search for lower electronic states, 4 runs (77 to 81 atoms): 25 to 1,276 s each on 16 vCPUs (AMD EPYC, Intel Xeon).", "a search for a fragment's poses with the learned potential PET-MAD (80 atoms): 626 s on 16 vCPUs (AMD EPYC).", "a search for a step's saddles with the learned potential PET-MAD (81 atoms): 1,389 s on 16 vCPUs (Intel Xeon).", "rev-vdW-DF2 search for a saddle and its ends in our DFT code, with the learned potential PET-MAD choosing the steps (81 atoms): 4,230 s on 16 vCPUs (Intel Xeon).", "r²SCAN+rVV10 single point on a slab in our DFT code, with a search for lower electronic states, 2 runs (77 to 81 atoms): 92 to 115 s each on 16 vCPUs (AMD EPYC).", "optB88-vdW single point on a slab in our DFT code, with a search for lower electronic states, 2 runs (77 to 81 atoms): 29 to 143 s each on 16 vCPUs (AMD EPYC, Intel Xeon).", "RPBE single point on a slab in our DFT code, with a search for lower electronic states, 2 runs (77 to 81 atoms): 29 to 43 s each on 16 vCPUs (AMD EPYC).", "rev-vdW-DF2 force constants of an adsorbate by finite differences in our DFT code (81 atoms): 1,448 s on 16 vCPUs (Intel Xeon)."]}